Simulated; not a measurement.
{"formula": "Ca3SnTe4", "space_group": "Cmmm", "property": "Bader charges", "method": {"name": "r²SCAN+rVV10, with Bader's analysis of the density", "program": "our DFT code", "known_error": "In our tests on over 100 crystals, our DFT code's and VASP's mean charges of an element differed by 0.01 e in the median, and by about 0.3 e at most, in perchlorates, where our DFT code's match a calculation with all the electrons."}, "notes": ["Sites are numbered by element in the order of the structure's list, and are given only where an element's atoms differ by 0.05 e or more.", "A Bader charge is not an oxidation state: in a salt it's usually smaller, and in an alloy it also counts how the atoms share the space.", "Our own script averages the atoms' charges, and gives any maximum of the density on a bond between two like atoms of a non-metal or metalloid to those atoms.", "The values leave out spin–orbit coupling.", "The remaining notes are on the crystal's structure and ground state.", "The gap in r²SCAN+rVV10 is typically 20 to 30% too narrow, by our tests."], "values": {"mean_charges_e": {"Ca": 1.47, "Sn": 0.8, "Te": -1.3}, "charges_of_unlike_sites_e": {"Te1": -1.24, "Te2": -1.36}, "mean_basin_volumes_Å3": {"Ca": 14.9, "Sn": 25.3, "Te": 46.9}}, "structure": {"cell": {"a": 9.014, "b": 12.731, "c": 4.491}, "sites": [["Ca", "2a", 0, 0, 0], ["Ca", "4f", 0.25, 0.25, 0.5], ["Sn", "2b", 0.5, 0, 0], ["Te", "4h", 0.2492, 0, 0.5], ["Te", "4i", 0, 0.2498, 0]], "relaxed_in": "r²SCAN+rVV10", "starting_structure": "a calculated one from the Alexandria database"}, "ground_state": {"method": "r²SCAN+rVV10", "program": "our DFT code", "energy_above_hull_meV_per_atom": 29, "magnetic_order": "none"}, "run_times": {"this_property": ["Our DFT code, r²SCAN+rVV10 single point with Bader charges (8 atoms, 144 k-points): 19 s on 4 vCPUs (AMD EPYC)."]}}